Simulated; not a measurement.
{"formula": "MgSiO3", "space_group": "R-3", "property": "self-trapping of a carrier as a small polaron", "of": {"carrier": "electron"}, "method": {"name": "r²SCAN supercell at one k-point, searched from several distortions in PBEsol, with the carrier's self-interaction avoided by taking its energy from an orbital of the distorted, neutral cell and its forces from a run with a twentieth of it, and corrected for the cell's size", "program": "VASP 6.6.1, with our DFT code for the permittivities, and pydefect 0.10.1 for the correction", "known_error": "In 34 cases in oxides and halides, of which only three were free holes, it agreed with measurement on whether a carrier traps itself."}, "notes": ["A starting distortion around a single atom was calculated for Si and Mg, and for no other element.", "The remaining notes are on the crystal's structure and ground state.", "The gap in r²SCAN is typically 20 to 30% too narrow, by our tests."], "values": {"trapping_energy_eV": 0.0}, "structure": {"cell": {"a": 4.731, "c": 13.562}, "sites": [["Mg", "6c", 0, 0, 0.1404], ["Si", "6c", 0, 0, 0.3422], ["O", "18f", 0.0113, 0.3807, 0.9264]], "relaxed_in": "r²SCAN", "starting_structure": "a calculated one from the Materials Project"}, "ground_state": {"method": "r²SCAN", "program": "our DFT code", "energy_above_hull_meV_per_atom": 109, "magnetic_order": "none"}, "notes_on_the_results": {"notes": ["The supercell has 80 atoms, and its images lie 9.5 Å apart. In that cell, at one mean-value k-point, away from Γ, VASP relaxed three starting distortions with PBEsol, and then with r²SCAN the lowest that stayed localised and the likeliest that didn't. In r²SCAN, at that k-point, the undistorted cell's lowest empty orbital is 58% on O, 26% on Si and 16% on Mg, counting only what lies within spheres about the atoms, which would miss much of it if it is s-like. The electron's level is the energy of the lowest empty orbital of the distorted, neutral cell.", "A localised electron is only metastable, and costs 0.08 eV more than a free one at the conduction-band bottom. So the trapping energy is given as 0, though that cost is within this method's error. Its level lies 3.07 eV below that edge, and the distortion costs 3.15 eV.", "44% of its orbital is on one Si, with 37% in all on three O nearby. The Si's 6 bonds to O, of 1.77 to 1.83 Å, change by between −0.04 and +0.46 Å. The Si moves 0.24 Å relative to those neighbours.", "These energies already include pydefect's correction for the cell's small size, mostly for the ions' polarisation beyond it. It lowers the electron's energy by 0.50 eV and deepens its level by 1.02 eV, but those parts depend on the supercell, and only the totals belong to the crystal. The correction uses a high-frequency permittivity of 2.9 to 3.0 by axis, and a static permittivity of 9.2 to 9.3 by axis.", "The remaining notes are on the crystal's structure and ground state.", "The crystal lies 109 meV per atom above another structure of this formula, a measured one (COD 1548551) in space group P2_1/c."]}, "run_times": {"this_property": ["Our DFT code, r²SCAN single point (10 atoms, 100 k-points): 5 s on 4 vCPUs (AMD EPYC).", "Our DFT code, r²SCAN DFPT Γ-point phonons, permittivity and Born charges with their ground state (10 atoms, 100 k-points, further k-points of its own for the field's response): 11 s on 16 vCPUs (AMD EPYC).", "pydefect, finite-size charge corrections, 3 runs: 3 s each on 4 vCPUs (AMD EPYC), summing to 9 s."]}}